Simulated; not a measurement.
{"formula": "MgPt3O6", "space_group": "Cmmm", "property": "Seebeck coefficient against doping and temperature", "of": {"carriers": "electrons"}, "method": {"name": "Boltzmann equation at a constant relaxation time, on HSE06's bands with spin–orbit coupling, as our own script fitted them to its levels and r²SCAN's", "program": "The DFT code and BoltzTraP2 26.3.1", "known_error": "In our tests on 16 doped crystals with gaps under 1 eV in r²SCAN, it missed 66 measured coefficients by 20 μV/K in the median, and nine in ten by under 70."}, "notes": ["BoltzTraP2 interpolated the bands from 506 k-points that symmetry leaves distinct, and misses further points near the edges by about 2 meV.", "Each mass is that of one parabolic band with as many electrons and the same conductivity or Seebeck coefficient. Those are of the electrons alone, and count the undoped crystal's own among them.", "While one sign of carrier conducts, the coefficient depends on how the relaxation time changes with energy, and not on its length. The second set of values has scattering in proportion to the density of states, which in doped crystals missed measurements by more, nearly always falling short, and sometimes had the wrong sign.", "Doping only moves the Fermi level in the static crystal's bands, which is crude at 10²¹ per cm³. Phonon drag and polarons are left out, and whether the crystal can be so doped or so heated isn't calculated."], "caution": "Some of these results are doubtful; see the notes after them.", "values": {"net_doping_per_cm3": [1e+18, 1e+19, 1e+20, 1e+21], "seebeck_coefficient_microvolt_per_K": {"300 K": [-648, -451, -264, -120], "600 K": [-761, -563, -366, -182], "900 K": [-332, -600, -410, -216]}, "seebeck_coefficient_with_scattering_by_density_of_states_microvolt_per_K": {"300 K": [-549, -352, -170, -67], "600 K": [-691, -493, -301, -150], "900 K": [90, -546, -372, -194]}, "seebeck_coefficient_by_axis_microvolt_per_K": {"a": {"300 K": [-681, -484, -292, -118], "600 K": [-764, -566, -369, -176], "900 K": [-794, -608, -410, -214]}, "b": {"300 K": [-629, -431, -243, -89], "600 K": [-727, -529, -333, -149], "900 K": [-761, -575, -377, -185]}, "c": {"300 K": [-655, -458, -274, -141], "600 K": [-781, -583, -387, -200], "900 K": [-121, -610, -427, -230]}}, "conductivity_over_relaxation_time_1e18_per_ohm_m_s": {"300 K": [0.016, 0.16, 1.5, 13], "600 K": [0.013, 0.13, 1.3, 12], "900 K": [0.019, 0.12, 1.2, 12]}, "conductivity_over_relaxation_time_by_axis_1e18_per_ohm_m_s": {"a": {"300 K": [0.0071, 0.072, 0.72, 7.3], "600 K": [0.0067, 0.067, 0.67, 6.4], "900 K": [0.0069, 0.061, 0.61, 5.8]}, "b": {"300 K": [0.02, 0.2, 1.8, 13], "600 K": [0.013, 0.13, 1.3, 10], "900 K": [0.011, 0.1, 0.98, 8.7]}, "c": {"300 K": [0.022, 0.22, 2.1, 19], "600 K": [0.02, 0.2, 2.0, 20], "900 K": [0.038, 0.2, 2.0, 20]}}, "undoped_seebeck_coefficient_microvolt_per_K": {"600 K": 595, "900 K": 426}, "undoped_seebeck_coefficient_with_scattering_by_density_of_states_microvolt_per_K": {"600 K": 836, "900 K": 680}, "undoped_seebeck_coefficient_by_axis_microvolt_per_K": {"a": {"600 K": -1182, "900 K": -870}, "b": {"600 K": -1164, "900 K": -842}, "c": {"600 K": 839, "900 K": 571}}, "undoped_conductivity_over_relaxation_time_1e18_per_ohm_m_s": {"600 K": 0.00024, "900 K": 0.02}, "undoped_conductivity_over_relaxation_time_by_axis_1e18_per_ohm_m_s": {"a": {"600 K": 3e-05, "900 K": 0.0023}, "b": {"600 K": 5.8e-05, "900 K": 0.0037}, "c": {"600 K": 0.00063, "900 K": 0.053}}, "undoped_carriers_of_each_sign_per_cm3": {"600 K": 4400000000000000.0, "900 K": 3.7e+17}, "fermi_level_above_the_conduction_band_bottom_eV": {"300 K": [-0.12, -0.06, 0.0, 0.09], "600 K": [-0.32, -0.2, -0.08, 0.06], "900 K": [-0.53, -0.36, -0.18, 0.02]}, "conductivity_mass_in_electron_masses": {"300 K": [1.7, 1.7, 1.8, 2.1], "600 K": [2.1, 2.1, 2.1, 2.3], "900 K": [2.3, 2.3, 2.3, 2.4]}, "seebeck_mass_in_electron_masses": {"300 K": [3.3, 3.3, 3.5, 4.5], "600 K": [4.0, 4.0, 4.0, 4.1], "900 K": [3.8, 3.8, 3.8, 3.7]}, "highest_power_factor_over_relaxation_time_1e10_W_per_m_K2_s": {"300 K": 19, "600 K": 41, "900 K": 54}, "doping_at_that_power_factor_per_cm3": {"300 K": 1e+21, "600 K": 1e+21, "900 K": 1e+21}, "seebeck_coefficient_at_that_power_factor_microvolt_per_K": {"300 K": -120, "600 K": -182, "900 K": -216}, "gap_of_these_bands_eV": 1.21}, "structure": {"cell": {"a": 7.095, "b": 9.909, "c": 3.187}, "sites": [["Mg", "2a", 0, 0, 0], ["Pt", "2b", 0.5, 0, 0], ["Pt", "4f", 0.25, 0.25, 0.5], ["O", "4j", 0, 0.1482, 0.5], ["O", "8p", 0.2129, 0.3727, 0]], "relaxed_in": "r²SCAN", "starting_structure": "a calculated one from the Materials Project"}, "ground_state": {"method": "r²SCAN", "program": "dft", "energy_above_hull_meV_per_atom": 0, "magnetic_order": "none"}, "notes_on_the_results": {"notes": ["The bands are r²SCAN's, corrected by a fit to HSE06's own levels at 58 k-points. Near the edges the fit misses a point that is left out of it by about 9 meV, on average.", "The bands have a gap of 1.21 eV, against a gap of 0.50 eV in r²SCAN with spin–orbit coupling.", "Within 0.3 eV of their bottom, the conduction bands have minima at a point near k = (0, 1, 0.37) (2 valleys), at the zone-boundary point k = (0, 0, 0.5) (one valley, 0.05 eV higher), at a point near k = (0.06, 1, 0.4) (2 valleys, 0.28 eV higher) and at the zone-boundary point k = (0, 0, 0.5) (one valley, 0.29 eV higher). Here k is in the reciprocal axes of the conventional cell. Valleys with a barrier of under 15 meV between them count as one.", "The undoped crystal's own electrons and holes change the coefficient by 10 μV/K or more up to 10¹⁸ per cm³ at 900 K, and the second set's often at heavier doping and lower temperature too. Those values hang on the gap, and on giving electrons and holes the same relaxation time.", "The undoped values hang on the gap, and the coefficient above all on the assumption that electrons and holes have the same relaxation time. At 600 K they hold only for a perfect crystal, since a real one's defects can outnumber so few carriers. At 600 K the coefficient can be tens of μV/K off, since the sums count no state over 18 kT from the Fermi level. At 300 K the gap is too wide for the sums to give them.", "The values without an axis are for grains of all orientations side by side. It can conduct under 5% as well along a as it does at best, so the coefficient there is of little use, and a few carriers of the other sign can set it.", "The highest power factor is sought among the dopings of 10¹⁷ to 10²¹ per cm³ that give the coefficient the carriers' own sign, and leave the Fermi level within 0.5 eV of the gap. At 300, 600 and 900 K it is still rising at one of those limits.", "The remaining notes are on the crystal's structure and ground state.", "In our tests on compounds of Rh, Ir, Pd, Pt or Au with oxygen or a halogen, so narrow a gap in r²SCAN was typically 45 to 65% narrower than HSE06's, which may itself be too wide."]}, "run_times": {"this_property": ["r²SCAN+SOC single point with band energies, 10 runs (10 atoms, 150 k-points): from 8 s (bands at 16 k-points) to 21 s (bands at 127 k-points) on 16 vCPUs (AMD EPYC), summing to 2.3 min.", "Gaussian-process model of a hybrid's correction to the bands, 4 runs: 1 to 2 s each on 4 vCPUs, summing to 7 s.", "HSE06+SOC single point with band energies, 3 runs (10 atoms, 54 k-points, light settings): from 71 s to 95 s (both of those: bands at 12 k-points) on 16 vCPUs (AMD EPYC), summing to 4.0 min.", "BoltzTraP2, band interpolation and Boltzmann transport (10 atoms, 4 bands, 506 irreducible k-points): 22 s on 4 vCPUs (AMD EPYC).", "BoltzTraP2, band interpolation and search for valleys (10 atoms, 4 bands, 506 irreducible k-points): 19 s on 4 vCPUs (Intel Xeon).", "Together these used 1.7 vCPU-hours."]}}